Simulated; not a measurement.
{"formula": "Y2Pt4InGe3", "space_group": "P-4m2", "property": "electric field gradients and quadrupole couplings", "method": {"name": "r²SCAN", "program": "dft", "known_error": "These runs use's own PAW data, which differ from the ground state's."}, "notes": ["The gradients are for atoms at rest. Vzz is the tensor's principal value of largest size. A coupling is the size of eQVzz/h, for the isotope's tabulated quadrupole moment Q (Stone, IAEA, INDC(NDS)-0833, 2021). A site's number counts its element's sites in the structure's order.", "Spin–orbit coupling is left out, which can move the gradients at and beside Pt and In. In our tests it moved some heavy elements' by next to nothing, and Bi's in Bi₂Se₃ by over half."], "caution": "Some of these results are doubtful; see the notes after them.", "structure": {"cell": {"a": 4.165, "c": 10.967}, "sites": [["Y", "2g", 0, 0.5, 0.2374], ["Pt", "1a", 0, 0, 0], ["Pt", "1b", 0.5, 0.5, 0], ["Pt", "2g", 0, 0.5, 0.6517], ["In", "1c", 0.5, 0.5, 0.5], ["Ge", "1d", 0, 0, 0.5], ["Ge", "2g", 0, 0.5, 0.8698]], "relaxed_in": "r²SCAN", "starting_structure": "a calculated one from the Alexandria database"}, "values": {"sites": {"Y": {"Vzz_1e21_V_per_m2": 3.67, "asymmetry": 0.42}, "Pt1": {"Vzz_1e21_V_per_m2": -3.09, "asymmetry": 0.0, "Vzz_axis": "along c"}, "Pt2": {"Vzz_1e21_V_per_m2": -3.96, "asymmetry": 0.0, "Vzz_axis": "along c"}, "Pt3": {"Vzz_1e21_V_per_m2": -8.44, "asymmetry": 0.39, "Vzz_axis": "along c (towards a neighbouring Ge)"}, "In": {"Vzz_1e21_V_per_m2": -9.62, "asymmetry": 0.0, "isotope": "115In", "quadrupole_coupling_size_MHz": 180, "highest_NQR_line_MHz": 29.9}, "Ge1": {"Vzz_1e21_V_per_m2": -1.34, "asymmetry": 0.0, "isotope": "73Ge", "quadrupole_coupling_size_MHz": 6.34, "highest_NQR_line_MHz": 1.06}, "Ge2": {"Vzz_1e21_V_per_m2": -4.01, "asymmetry": 0.12, "isotope": "73Ge", "quadrupole_coupling_size_MHz": 19.0, "highest_NQR_line_MHz": 3.17}}}, "ground_state": {"method": "r²SCAN", "program": "dft", "energy_above_hull_meV_per_atom": 60, "magnetic_order": "none"}, "notes_on_the_results": {"notes": ["By Löwdin's projections in the DFT code, Pt1's d orbitals hold 9.00 electrons, and dxy + dx²−y² − (dxz + dyz)/2 − dz² is −0.01, with z along the axis of Vzz; Pt2's d orbitals hold 8.99 electrons, and dxy + dx²−y² − (dxz + dyz)/2 − dz² is −0.01, with z along the axis of Vzz; Pt3's d orbitals hold 9.04 electrons, and dxy + dx²−y² − (dxz + dyz)/2 − dz² is +0.06, with z along the axis of Vzz. These counts move charge from anions to cations, so they compare only between sites with like neighbours, and to about 0.03 electron. A positive imbalance makes Vzz more positive, but uneven p orbitals, which aren't counted, often outweigh it.", "The gradient at Pt1, Pt2 and Pt3 is what is left of large parts that cancel.", "At Y, In, Ge1 and Ge2, a coarser mesh of k-points may change the gradient by up to a quarter, or by 0.04 × 10²¹ V/m² where it is small.", "We haven't compared a gradient at Pt1, Pt2 and Pt3 with measurement, so the known error doesn't cover it."]}, "run_times": {"this_property": ["r²SCAN single point with electric field gradients (10 atoms, 1,960 k-points): 3.6 min on 4 vCPUs (Intel Xeon).", "r²SCAN single point with electric field gradients on a coarser k-mesh as a check (10 atoms, 968 k-points): 48 s on 4 vCPUs (Intel Xeon).", "r²SCAN single point (10 atoms, 432 k-points): 32 s on 4 vCPUs (AMD EPYC).", "Together these used 20 vCPU-minutes."]}}